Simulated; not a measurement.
{"property": "capture of carriers at a defect's level", "host": "α-quartz SiO₂", "formula": "SiO2", "space_group": "P3_221", "defect": "Ag on a site of Si", "symbol": "Ag_Si", "level": "(-2/-3)", "method": "Every value is calculated by DFT, and not measured, in our plane-wave PAW DFT code. Each is under its method's name: the screened hybrid HSE06; DD-r²SCAN, which is r²SCAN with a share of 1/ε∞ = 0.417 of unscreened exact exchange; the middle-range hybrid HISS; or plain r²SCAN, whose gap is too narrow. The cell has 144 sites, on r²SCAN's lattice, with one mean-value k-point and smooth cutoffs centred on 510 eV (HSE06 and HISS) and 540 eV (DD-r²SCAN and r²SCAN). Each charge's start came from a search of many sites, shapes and spins in r²SCAN and HSE06. HSE06 relaxed those starts. To find two states that a downhill path joins, one charge's structure is then given the other charge and relaxed. Each method relaxed both states at those spins, and followed each along the line through the minima, with closed shells kept unpolarised. Lower electronic states were searched for at both minima's structures, and not at the other points. The points take a looser SCF tolerance than the default, which moved a test's energy by under 0.2 meV. Where the carrier leaves its orbital on the defect, the difference of the two curves is extended as a straight line. Levels have Kumagai and Oba's correction (Phys. Rev. B 89, 195205), and count from that method's own band edges. The ions beyond the cell are added, as a second vibration that a point charge displaces, to the relaxation energies, Huang–Rhys factors, light, barriers and cross-sections. Cross-sections follow Alkauskas, Yan and Van de Walle (Phys. Rev. B 90, 075202), on each method's anharmonic curves. All take HSE06's electron–phonon coupling with the bands within 26 meV of the edge, uncorrected for the cell's charge, and a point charge's Sommerfeld factor at HSE06's harmonic mean mass. That analysis is by our own code. There is no spin–orbit coupling, dispersion term, vibrational entropy or narrowing of the gap by vibrations.", "lab_check": {"result": "This kind missed most of the marks that were set before it was compared with measurements. Only its levels passed. The figures are HSE06's, mostly for Si, Ge and GaN, and no gate oxide or silicon nitride was checked.", "levels": "Passed in HSE06 and DD-r²SCAN, and missed in the other two. 55 of 57 were found, and missed by 0.13 eV on average (10% of the gap), and by up to 0.67. DD-r²SCAN's missed by 0.13, HISS's by 0.18 and r²SCAN's by 0.28. Differences within a host missed by 0.14 eV, which is 90% of their mean size, though those over 0.2 eV had the right sign in 93% of pairs. The only three in oxides (Ga₂O₃ and ZnO) were all about 0.4 eV too shallow (34 to 71% of their depth). HSE06's gaps of GaN and AlN are 8% too narrow, and the other hybrids' 5 to 16% too wide. Oxides' gaps may be further off.", "relaxation_energies": "Missed. 20 were too large by 0.17 eV on average (53% of the measured mean), as an offset and not a factor, and the other hybrids' were larger still. In GaN about 0.07 eV of that comes from how the measured ones are defined. Changes within a host were good to 28%, and those over 0.1 eV had the right sign in 96% of pairs. Ten phonon energies were 37% too low, largely as they leave out the ions beyond the cell.", "light": "Missed. All 16 energies were too low, by 0.45 eV on average (17%; DD-r²SCAN's missed by 12% and HISS's by 11%) and by up to 1.3 in ZnO, though changes over 0.2 eV within a host all had the right sign. Ten widths in GaN were within 11% on average, but their order was unreliable.", "cross_sections": "Missed badly. 30 of 44 got a value. The 16 that release under three times their relaxation energy were off by a median factor of 10, and by up to 10⁵. The other 14 were off by a median factor of about 6,000, and by up to 10¹⁰ or more, nearly all too low, as were all 7 at attractive centres.", "barriers": "Missed. The cross-sections' own had a value for only 11, which missed by 0.02 eV on average, or as much as their size. Of the 16 classical barriers on the curves, 8 were under 0.1 eV, and the rest were 0.12 to 2.3 eV. So a high barrier or a small cross-section here doesn't show that the real capture is slow."}, "known_error": "A random sample, of 69 levels of 25 defects, was repeated in HSE06 in a cell about twice as large, at one k-point. In gaps over 2 eV the levels moved by 0.3% of the gap on average, the relaxation energies by 1.5% of their mean and the barriers by 5% of theirs. In narrower gaps those were 1.3%, 7% and 27%, the last mostly in a few cases. Cross-sections typically moved under twofold, but at worst by over 10⁵ (in Ge). By the later, fuller set of those repeats, about one in nine distances between the minima, and one in seven Huang–Rhys factors, moved by 10% or more. Searching 26 crossings in all coordinates changed their barriers by about 20% of their mean, and lowered 5 by over 0.1 eV. In a small cell, VASP's HSE06 repeated 172 sums of the two relaxation energies to 0.3% of their mean in the wider gaps, and to 0.5% in the narrower. In one more it ended in another electronic state, and was 55% higher. A barrier that rests on an extended curve is rough. Searching 47 defects again, with three times the random moves, found a state that was over 0.1 eV lower at 5 of their 154 stable charges (3%), all in oxides.", "definitions": "Q is the mass-weighted distance along the straight line from the higher charge's minimum (x = 0) to the lower's (x = 1). A charge's relaxation energy is its energy at the other's structure above its own minimum. Its phonon energy is from the cell's curvature along Q about that minimum, and its Huang–Rhys factor counts the phonons in its relaxation. A barrier on the curves is the least classical energy at which the two states meet, with the carrier at its band's edge. Tunnelling or a crossing off the line can make a real activation energy far lower, and a repulsive centre's field adds to it. Marcus's is (released − λ)²/4λ, for the mean relaxation energy λ, where the two are within twofold. A capture is inverted if it releases more than the final charge's relaxation energy. Light's energies are vertical ones, between the level and that band's edge. They're given where they lie in the gap and both charges keep the carrier on the defect, and don't show that it glows. A width is at half height, for a Gaussian. It takes one vibration along the line for all those in the cell, and so is narrower than they would give wherever soft and stiff ones both take part. A cross-section is for direct capture by many phonons alone, into one final structure, and is the coefficient over √(3kT/m), with the density-of-states mass. It leaves out capture through excited or hydrogen-like states, other vibrations, Auger capture and light, so a real one can be far larger. The carrier is taken to be in its band, though many oxides trap holes by themselves. A host's atom between the sites, with an empty site beside it, has sometimes just swung aside by about 1 Å, with its bonds whole. A small v is a vacancy.", "notes_with_values_in_HSE06_unless_they_name_another_method": ["Some of these results are doubtful; see the notes after them."], "band_gap_eV": {"HSE06": 7.82, "DD-r²SCAN": 10.58, "HISS": 8.97, "r²SCAN": 6.61}, "level_above_valence_band_eV": {"HSE06": 6.22, "DD-r²SCAN": 8.05, "HISS": 7.04, "r²SCAN": 5.52}, "distance_between_the_minima_u½Å": {"HSE06": 7.62, "DD-r²SCAN": 7.9, "HISS": 7.78, "r²SCAN": 7.53}, "longest_move_of_an_atom_Å": {"HSE06": 0.73, "DD-r²SCAN": 0.78, "HISS": 0.76, "r²SCAN": 0.69}, "part_of_each_relaxation_energy_from_ions_beyond_the_cell_eV": 0.33, "states": [{"charge": -2, "net_spin_μB": 1, "structure_in_HSE06": "One Ag lies 0.59 Å from a 4-fold site of Si, with 4 O at 1.99 to 2.19 Å.", "relaxation_energy_eV": {"HSE06": 1.76, "DD-r²SCAN": 2.11, "HISS": 2.02, "r²SCAN": 1.66}, "phonon_energy_meV": {"HSE06": 21, "DD-r²SCAN": 23, "HISS": 22, "r²SCAN": 20}, "Huang_Rhys_factor": {"HSE06": 70.0, "DD-r²SCAN": 81.0, "HISS": 78.0, "r²SCAN": 68.0}}, {"charge": -3, "net_spin_μB": 0, "structure_in_HSE06": "One O lies between the sites, with 2 Si at 1.61 to 1.85 Å and 1 Ag at 2.36 Å. One Ag lies 0.64 Å from a 4-fold site of Si, with 4 O at 2.21 to 2.36 Å. A 2-fold site of O is empty, 1.49 Å from the O and 1.03 Å from the Ag. Those two atoms are 2.36 Å apart. Of the host's other atoms, these have drawn together: Si–Si from 3.06 to 2.51 Å.", "relaxation_energy_eV": {"HSE06": 1.47, "DD-r²SCAN": 1.58, "HISS": 1.54, "r²SCAN": 1.26}, "phonon_energy_meV": {"HSE06": 31, "DD-r²SCAN": 33, "HISS": 32, "r²SCAN": 28}, "Huang_Rhys_factor": {"HSE06": 40.0, "DD-r²SCAN": 41.0, "HISS": 41.0, "r²SCAN": 36.0}}], "electron_capture": {"reaction": "Ag_Si(-2) + e⁻ → Ag_Si(-3)", "centre": "repulsive", "energy_released_eV": {"HSE06": 1.6, "DD-r²SCAN": 2.53, "HISS": 1.94, "r²SCAN": 1.09}, "barrier_on_the_curves_eV": {"HSE06": 0.01, "HISS": 0.06, "r²SCAN": 0.01}, "Marcus's_barrier_eV": {"HSE06": 0.0, "DD-r²SCAN": 0.06, "HISS": 0.0, "r²SCAN": 0.02}, "emitted_light_eV": {"HSE06": 0.13, "DD-r²SCAN": 0.96, "HISS": 0.39}, "its_width_at_0_K_eV": {"DD-r²SCAN": 0.52}, "absorbed_light_that_frees_the_carrier_eV": {"HSE06": 3.36, "DD-r²SCAN": 4.64, "HISS": 3.96, "r²SCAN": 2.75}, "no_cross_section": "No usable electron–phonon coupling was obtained."}, "hole_capture": {"reaction": "Ag_Si(-3) + h⁺ → Ag_Si(-2)", "centre": "attractive", "energy_released_eV": {"HSE06": 6.22, "DD-r²SCAN": 8.05, "HISS": 7.04, "r²SCAN": 5.52}, "barrier_rests_on_an_extended_curve_in": "HSE06, DD-r²SCAN, HISS and r²SCAN", "barrier_on_the_curves_eV": {"HSE06": "over 2.5", "DD-r²SCAN": "over 2.5", "HISS": "over 2.5", "r²SCAN": "over 2.5"}, "Marcus's_barrier_eV": {"HSE06": "over 2.5", "DD-r²SCAN": "over 2.5", "HISS": "over 2.5", "r²SCAN": "over 2.5"}, "emitted_light_eV": {"HSE06": 4.46, "DD-r²SCAN": 5.94, "HISS": 5.02, "r²SCAN": 3.86}, "its_width_at_0_K_eV": {"DD-r²SCAN": 0.52, "r²SCAN": 0.51}, "absorbed_light_that_frees_the_carrier_eV": {"HSE06": 7.69, "DD-r²SCAN": 9.63, "HISS": 8.58}, "doubts_on_the_cross_section": "In HSE06 the capture releases over three times its relaxation energy, where one vibration gives far too little, and other routes usually take over. An attractive centre often captures much faster through its hydrogen-like states.", "direct_multiphonon_cross_section_at_300_K_cm²": {"HSE06": "under 1e-24", "DD-r²SCAN": "under 1e-24", "HISS": "under 1e-24", "r²SCAN": "under 1e-24"}, "in_HSE06": {"coupling_eV_per_u½Å": 0.02, "coupling_taken_at": "Ag_Si(-2)", "Sommerfeld_factor_at_300_K": 190.0}}, "agreement_between_methods": {"the_level_lies": {"in the gap's upper half": "HSE06, DD-r²SCAN, HISS and r²SCAN"}, "the_lower_barrier_on_the_curves_is": {"the electron's": "HSE06, DD-r²SCAN, HISS and r²SCAN"}, "the_electron's_capture_is": {"inverted": "HSE06, DD-r²SCAN and HISS", "not inverted": "r²SCAN"}, "the_hole's_capture_is": {"inverted": "HSE06, DD-r²SCAN, HISS and r²SCAN"}, "range_of_λ_among_the_hybrids_as_percent_of_its_mean": 13}, "atoms_in_HSE06": {"orbital_that_takes_the_carrier": "By Löwdin's projections at x = 0.43 and one k-point, which can make like atoms differ, it has 56% on Ag1 (mostly d), 13% on O1 (mostly p), 9% on O3 (mostly p), 8% on O2 (mostly p) and 7% on O4 (mostly p), and 0% on the half of the atoms that is furthest from the defect.", "bonds_and_near_distances_that_change_most_Å_from_-2_to_-3": ["Si2–O2 2.911 → 1.846", "O2–Ag1 1.986 → 2.358", "Si2–Si1 2.884 → 2.514", "O1–Ag1 1.986 → 2.210", "Si2–O5 1.618 → 1.728", "Si2–O6 1.622 → 1.718"], "columns": "atom | place at x = 0, in Å from the defect's middle | move to x = 1, in Å | moments at x = 0 and 1, in μB | Bader charges likewise", "nearest_atoms": ["Ag1 | 0.00 0.00 0.00 | 0.23 0.22 -0.15 | 0.58 0.00 | 1.12 0.68", "O1 | -1.47 -1.28 0.39 | 0.56 -0.29 0.08 | 0.10 0.00 | -1.47 -1.57", "O2 | 1.84 0.63 -0.39 | 0.72 -0.06 0.12 | 0.10 0.00 | -1.47 -1.63", "O3 | -0.31 1.49 1.58 | -0.06 0.08 0.00 | 0.07 0.00 | -1.53 -1.57", "O4 | -1.14 1.01 -1.58 | -0.06 0.14 0.01 | 0.07 0.00 | -1.53 -1.57", "Si1 | 2.43 0.91 -1.80 | 0.15 0.00 -0.04 | 0.01 0.00 | 3.32 3.31", "O5 | 4.04 1.07 -1.47 | 0.17 0.03 -0.30 | 0.01 0.00 | -1.67 -1.67", "Si2 | 4.74 0.56 -0.11 | -0.34 0.02 -0.03 | 0.00 0.00 | 3.34 3.33", "O6 | 6.27 0.29 -0.56 | -0.20 0.09 0.10 | 0.00 0.00 | -1.68 -1.66"]}, "curves_in_HSE06": {"columns": "x | Q in u½Å | the cell's energy in eV above its own minimum, of Ag_Si(-2) | of Ag_Si(-3). Brackets mark a point that the curve leaves out, as one charge's electrons are changing their state there or before it, and a dash one that wasn't obtained.", "points": ["-0.77 | -5.90 | 2.614 | 4.567", "-0.59 | -4.48 | 1.419 | 3.278", "-0.40 | -3.07 | 0.626 | 2.331", "-0.22 | -1.71 | 0.178 | 1.672", "0.00 | 0.00 | 0.000 | 1.136", "0.14 | 1.09 | 0.059 | 0.908", "0.29 | 2.18 | 0.215 | 0.731", "0.43 | 3.27 | 0.435 | 0.574", "0.57 | 4.36 | 0.683 | 0.414", "0.71 | 5.44 | 0.930 | 0.243", "0.86 | 6.53 | 1.169 | 0.082", "1.00 | 7.62 | (1.430) | 0.000", "1.20 | 9.17 | (2.157) | 0.364", "1.25 | 9.53 | (2.494) | 0.621", "1.34 | 10.23 | (3.487) | 1.464", "1.42 | 10.81 | (4.830) | 2.688"]}, "host_crystal": {"primitive_cell_Å": ["4.9192 0.0000 0.0000", "-2.4596 4.2602 0.0000", "0.0000 0.0000 5.4160"], "supercell_matrix": [[-2, 1, 0], [-2, -3, 0], [2, 1, 2]], "nearest_image_Å": 13, "means_over_directions_in_r²SCAN": {"optical_permittivity": 2.4, "static_permittivity": 4.5, "mean_longitudinal_optical_phonon_meV": 124}, "masses_of_one_band_and_valley_in_HSE06": {"electron": {"density_of_states": 0.49, "harmonic_mean": 0.49}, "hole": {"density_of_states": 4.2, "harmonic_mean": 3.0}}}, "notes_on_the_results": {"notes_with_values_in_HSE06_unless_they_name_another_method": ["This Ag_Si(-3) lies 0.08 eV above the lowest that was found at that charge, and so is metastable. The level between the two charges' lowest states is at 6.14 eV from the valence band's edge.", "In HSE06, DD-r²SCAN, HISS and r²SCAN the charge correction of Ag_Si(-3) is large or fits poorly, so the level is less sure.", "In HSE06 and HISS the carrier changes its orbital on the defect between the minima. The curves keep to one orbital, so barriers beyond that change are less sure.", "In HSE06, DD-r²SCAN, HISS and r²SCAN an atom moves by over 0.6 Å, so one straight vibration describes the change only roughly.", "A level that involves a strongly relaxed state can depend on the cell. "]}, "run_times": ["HSE06 relaxation and search for lower electronic states in our DFT code, 4 runs (144 atoms): 20 to 41 s each on one H100.", "HSE06 in our DFT code: both charges' relaxations, the points of both curves, and the searches for lower electronic states (144 atoms): 160 s on one H100.", "HSE06 relaxation of the perfect supercell, and band edges in the primitive cell, in our DFT code (144 atoms): 15 s on one H200.", "HSE06 electron–phonon couplings with the band edges in our DFT code (144 atoms): 167 s on one H100.", "DD-r²SCAN in our DFT code: both charges' relaxations, the points of both curves, and the searches for lower electronic states (144 atoms): 289 s on one H100.", "DD-r²SCAN relaxation of the perfect supercell, and band edges in the primitive cell, in our DFT code (144 atoms): 14 s on one H200.", "HISS in our DFT code: both charges' relaxations, the points of both curves, and the searches for lower electronic states (144 atoms): 216 s on one H100.", "HISS relaxation of the perfect supercell, and band edges in the primitive cell, in our DFT code (144 atoms): 24 s on one H200.", "r²SCAN in our DFT code: both charges' relaxations, the points of both curves, and the searches for lower electronic states (144 atoms): 623 s on 32 vCPUs (AMD EPYC 9755).", "r²SCAN relaxation of the perfect supercell, and band edges in the primitive cell, in our DFT code (144 atoms): 10 s on 32 vCPUs (AMD EPYC)."]}